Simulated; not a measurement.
{"formula": "SrTeO4", "space_group": "I4_1/a", "property": "elastic stiffness", "method": {"name": "r²SCAN, from the stresses under strains of about 1% with the atoms relaxed, at 0 K", "program": "dft", "known_error": "In our tests of r²SCAN on semiconductors and insulators without moments, the bulk modulus was typically 6% from the measured one (167 crystals), and the shear modulus 4%, mostly too high (57)."}, "notes": ["The constants are the independent ones, in Voigt's notation, with x along a and y in the plane of a and b.", "The first three moduli are a polycrystal's, as Hill's means of Reuss's and Voigt's bounds, and they give the sound speeds and the Debye temperature. The hydrostatic bulk modulus is a single crystal's, in the limit of zero pressure. The minimum conductivity is Cahill's estimate of what vibrations alone would carry in the same solid fully disordered, at high temperature, and isn't the crystal's.", "An elastically stable crystal can still have unstable vibrations.", "The values leave out spin–orbit coupling.", "The remaining notes are on the crystal's structure and ground state.", "The gap in r²SCAN is typically 20 to 30% too narrow, by our tests."], "structure": {"origin_choice": 2, "cell": {"a": 5.467, "c": 11.939}, "sites": [["Sr", "4a", 0, 0.25, 0.125], ["Te", "4b", 0, 0.25, 0.625], ["O", "16f", 0.1509, 0.0128, 0.7075]], "relaxed_in": "r²SCAN", "starting_structure": "a calculated one from the Open Quantum Materials Database"}, "values": {"bulk_modulus_GPa": 74.0, "shear_modulus_GPa": 36.5, "young_modulus_GPa": 94.0, "poisson_ratio": 0.29, "elastically_stable": true, "elastic_constants_GPa": {"C11": 130, "C12": 66.0, "C13": 43.4, "C33": 108, "C44": 34.5, "C66": 50.2, "C16": -16.0}, "density_g_per_cm3": 5.2, "hydrostatic_bulk_modulus_GPa": 73.1, "bulk_modulus_bounds_GPa": [73.1, 74.9], "shear_modulus_bounds_GPa": [34.7, 38.2], "universal_anisotropy_index": 0.54, "bulk_over_shear_modulus": 2.03, "young_moduli_along_x_y_z_GPa": [81.0, 81.0, 89.0], "linear_compressibilities_along_x_y_z_per_TPa": [3.71, 3.71, 6.27], "longitudinal_sound_speed_km_per_s": 4.86, "transverse_sound_speed_km_per_s": 2.65, "mean_sound_speed_km_per_s": 2.95, "debye_temperature_K": 358, "minimum_lattice_thermal_conductivity_W_per_m_K": 0.93}, "ground_state": {"method": "r²SCAN", "program": "dft", "energy_above_hull_meV_per_atom": 48, "magnetic_order": "none"}, "notes_on_the_results": {"notes": ["The remaining notes are on the crystal's structure and ground state.", "The crystal lies 48 meV per atom above another structure of this formula, a measured one (COD 2020520) in space group Pbcn."]}, "run_times": {"this_property": ["r²SCAN relaxation in a fixed cell for the elastic constants, 5 runs (12 atoms, 128 k-points): from 5 s (2 steps) to 17 s (5 steps) on 16 vCPUs, summing to 59 s."]}}